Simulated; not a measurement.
{"material": "Na3Pt4Ge4", "space_group": "I-43m (217)", "method": "Plane-wave PAW DFT in our DFT code, on a perfect, fully ordered crystal, which may really be disordered, or stable only at another pressure or temperature. The main method, r²SCAN, relaxed it at 0 K within its space group, and searched its primitive cell for a lower electronic or magnetic state. Its Fermi surface is in r²SCAN, PBEsol, LAK (the meta-GGA of Lebeda, Aschebrock and Kümmel), HSE06 and r²SCAN with spin–orbit coupling, all from that structure and any moments, with no further search. Spin–orbit coupling is left out unless it's named. The interpolated bands were cut into sheets at a row of energies, for a thermal mean at 295 K, and Chambers's formula was summed over the electrons' semiclassical orbits on them, without magnetic breakdown. Except in any section on phonons, the scattering isn't calculated. Every state is assumed to have either the same mean free path λ or the same relaxation time, whose size then cancels from the weak-field Hall coefficient. In r²SCAN, PBEsol, LAK and r²SCAN with spin–orbit coupling the sheets are the program's coarser ones, since the run with the usual ones failed. The Hall tensors for assumed scattering in r²SCAN, PBEsol, LAK and r²SCAN with spin–orbit coupling, at 295 K, and any bands' parts of them, come instead from further runs, in which our own code summed the weak-field limit of Chambers's formula over the sheets' triangles, with no orbits. Those sheets were cut at the usual accuracy, though in PBEsol and r²SCAN with spin–orbit coupling without the program's optional refinement.", "definitions": "The Hall tensor R is that of E = (R B) × J, and is negative for electrons. Its mean is a third of its trace. The Hall density is 1/|eR|, from that mean, and counts the carriers only for a single round pocket. ρλ is the resistivity times an equal path, and its mean is that of the mean conductivity. The Hall mobility is the size of the mean R over the mean resistivity, so in an anisotropic metal it mixes directions. It's left out where the anisotropy is extreme, or puts it above the mobility for every choice of axes. The ballistic conductance is per area of the named plane. x lies along a, y in the plane of a and b, and z at right angles to both.", "tests": "Our tests, as shares of a Hall tensor's largest component (or of 0.5e-10 m³/C, if that is more), for assumed scattering: in the main method, finer meshes and sheets moved about 4,000 metals' tensors at 0 K by a median 0.3%, about one in 100 by over 10%, and the worst by 56%. Our own sum over the triangles stands in for the orbits where the usual sheets failed, where ρλ differs over tenfold between directions, or where the tensors at 0 and 295 K lie very far apart. In PBEsol, VASP with BoltzTraP2 repeated 131 cells of up to 8 atoms within a median 2.5% for equal paths and 5% for equal times, though a tenth were over about 20% off, and the worst 73%. The finer settings moved the mean transverse magnetoresistance at 100 T nm by a median 0.3% of itself and up to 20%, where it's over 0.001%. HSE06's k-mesh is twice as coarse as the others', and neither it nor the phonons' meshes were tested.", "lab_check": "Our Hall coefficients missed their lab check, which was fixed beforehand for equal paths. In 15 nonmagnetic compounds at room temperature, two of them silicides and none an aluminide, the main method's differed from the measured ones by a median 59%, with one sign wrong, and 5 of 14 elements' signs were wrong too. For equal times the compounds' differed by 57%, with no sign wrong. With the phonons' own scattering they differed by 39%, with no sign wrong, in the 14 that gave a value. Most of the measurements are of films or were read off figures, and three doubtful ones were left out. Other studies of three of our worst misses, which we looked for only afterwards, differ from those used by up to tenfold and lie nearer to ours, so these figures may overstate our errors up to twofold.", "with_the_phonons'_scattering": "Its phonons weren't calculated, so its stability is unchecked too.", "Hall_coefficient_at_295_K_for_assumed_scattering_1e-10_m3_C": {"r²SCAN": {"equal_mean_free_paths": 2.29, "equal_relaxation_times": 3.1}, "PBEsol": {"equal_mean_free_paths": 1.91, "equal_relaxation_times": 3.3}, "LAK": {"equal_mean_free_paths": 2.21, "equal_relaxation_times": 2.19}, "HSE06": {"equal_mean_free_paths": 3.17, "equal_relaxation_times": 3.87}, "r²SCAN with spin–orbit coupling": {"equal_mean_free_paths": 0.271, "equal_relaxation_times": 0.227}}, "its_mean_for_equal_paths": {"sign": "All 5 methods with a value have it positive, though they share that assumption.", "range_across_methods_1e-10_m3_C": 2.9, "as_percent_of_their_mean_size": 150.0}, "from_that_mean": {"r²SCAN": {"sign": "as of holes", "Hall_density_1e22_per_cm3": 2.72, "Hall_density_per_atom": 0.55, "Hall_mobility_for_each_nm_of_path_cm2_V_s": 0.929}, "PBEsol": {"sign": "as of holes", "Hall_density_1e22_per_cm3": 3.28, "Hall_density_per_atom": 0.663, "Hall_mobility_for_each_nm_of_path_cm2_V_s": 0.769}, "LAK": {"sign": "as of holes", "Hall_density_1e22_per_cm3": 2.83, "Hall_density_per_atom": 0.572, "Hall_mobility_for_each_nm_of_path_cm2_V_s": 0.884}, "HSE06": {"sign": "as of holes", "Hall_density_1e22_per_cm3": 1.97, "Hall_density_per_atom": 0.398, "Hall_mobility_for_each_nm_of_path_cm2_V_s": 1.26}, "r²SCAN with spin–orbit coupling": {"sign": "as of holes", "Hall_density_1e22_per_cm3": 23.1, "Hall_density_per_atom": 4.66, "Hall_mobility_for_each_nm_of_path_cm2_V_s": 0.1}}, "by_band_in_r²SCAN_for_equal_paths": {"about": "The bands near the Fermi level, upwards in energy, but for those with next to no part. Two that a screw axis sticks together on a face of the zone count as one.", "bands": [{"percent_of_the_conductivity": 9.8, "part_of_the_mean_Hall_coefficient_1e-10_m3_C": 4.41}, {"percent_of_the_conductivity": 89.4, "part_of_the_mean_Hall_coefficient_1e-10_m3_C": -1.72}, {"percent_of_the_conductivity": 0.8, "part_of_the_mean_Hall_coefficient_1e-10_m3_C": -0.351}, {"percent_of_the_conductivity": 0.0, "part_of_the_mean_Hall_coefficient_1e-10_m3_C": -0.048}]}, "magnetoresistance": {"about": "The rise of the resistivity in a field, in % and to no finer than 0.001, for equal paths. It depends only on the field times the path. A mean is over fields and currents along x, y and z. These values have no lab check.", "transverse_mean": {"r²SCAN": {"100 T nm": 2.5, "1000 T nm": 35.0}, "PBEsol": {"100 T nm": 2.4, "1000 T nm": 36.0}, "LAK": {"100 T nm": 2.3, "1000 T nm": 33.0}, "HSE06": {"100 T nm": 2.3, "1000 T nm": 40.0}, "r²SCAN with spin–orbit coupling": {"100 T nm": 2.2, "1000 T nm": 35.0}}, "longitudinal_mean": {"r²SCAN": {"100 T nm": 1.4, "1000 T nm": 17.0}, "PBEsol": {"100 T nm": 1.4, "1000 T nm": 18.0}, "LAK": {"100 T nm": 1.4, "1000 T nm": 17.0}, "HSE06": {"100 T nm": 1.2, "1000 T nm": 20.0}, "r²SCAN with spin–orbit coupling": {"100 T nm": 1.3, "1000 T nm": 18.0}}}, "Fermi_surface": {"r²SCAN": {"rho_lambda_1e-16_ohm_m2": 24.7, "mean_speed_1e5_m_s": 6.76, "ballistic_conductance_1e15_S_m2": {"(001)": 0.299, "(110)": 0.301, "(111)": 0.313}}, "PBEsol": {"rho_lambda_1e-16_ohm_m2": 24.8, "mean_speed_1e5_m_s": 6.5, "ballistic_conductance_1e15_S_m2": {"(001)": 0.3, "(110)": 0.299, "(111)": 0.31}}, "LAK": {"rho_lambda_1e-16_ohm_m2": 25.0, "mean_speed_1e5_m_s": 6.79, "ballistic_conductance_1e15_S_m2": {"(001)": 0.298, "(110)": 0.296, "(111)": 0.307}}, "HSE06": {"rho_lambda_1e-16_ohm_m2": 25.2, "mean_speed_1e5_m_s": 7.08, "ballistic_conductance_1e15_S_m2": {"(001)": 0.296, "(110)": 0.292, "(111)": 0.303}}, "r²SCAN with spin–orbit coupling": {"rho_lambda_1e-16_ohm_m2": 27.0, "mean_speed_1e5_m_s": 5.8, "ballistic_conductance_1e15_S_m2": {"(001)": 0.273, "(110)": 0.274, "(111)": 0.286}}}, "at_0_K": {"Hall_coefficient_1e-10_m3_C": {"r²SCAN": {"equal_mean_free_paths": 2.96, "equal_relaxation_times": 3.43}}, "largest_change_of_a_component_with_finer_meshes_and_sheets_in_r²SCAN": {"equal_mean_free_paths": {"1e-10_m3_C": 0.026, "percent_of_the_largest_component": 0.9}, "equal_relaxation_times": {"1e-10_m3_C": 0.011, "percent_of_the_largest_component": 0.3}}}, "copper_calculated_likewise": {"Hall_coefficient_at_295_K_1e-10_m3_C": {"with_the_phonons'_scattering": {"r²SCAN": -0.399, "PBEsol": -0.389, "RPBE": -0.477}, "equal_mean_free_paths": {"r²SCAN": -0.357, "PBEsol": -0.358, "LAK": -0.35, "HSE06": -0.375}, "equal_relaxation_times": {"r²SCAN": -0.452, "PBEsol": -0.453, "LAK": -0.444, "HSE06": -0.472}}, "transverse_magnetoresistance_at_100_T_nm_percent": {"r²SCAN": 0.027, "PBEsol": 0.027, "LAK": 0.027, "HSE06": 0.028}}, "structure_in_r²SCAN": {"conventional_cell": {"lengths_A": [7.6347, 7.6347, 7.6347], "angles_deg": [90.0, 90.0, 90.0]}, "primitive_vectors_A": [[-3.8174, 3.8174, 3.8174], [3.8174, -3.8174, 3.8174], [3.8174, 3.8174, -3.8174]], "fractional_sites": [["Na", 0.0, 0.5, 0.5], ["Na", 0.5, 0.0, 0.5], ["Na", 0.5, 0.5, 0.0], ["Pt", 0.2775, 0.2775, 0.2775], ["Pt", 0.0, 0.0, 0.7225], ["Pt", 0.0, 0.7225, 0.0], ["Pt", 0.7225, 0.0, 0.0], ["Ge", 0.6326, 0.6326, 0.6326], ["Ge", 0.0, 0.0, 0.3674], ["Ge", 0.0, 0.3674, 0.0], ["Ge", 0.3674, 0.0, 0.0]]}, "run_times": ["r²SCAN relaxation of the crystal, with a search for lower electronic states, in our DFT code (11 atoms): 105 s on 32 vCPUs (Intel Xeon).", "r²SCAN Fermi sheets at 295 K, with their orbits in a magnetic field, in our DFT code, in which at least one calculation stopped for want of memory: 40 s on 16 vCPUs (Intel Xeon).", "r²SCAN Fermi sheets at 295 K, with their orbits in a magnetic field, in our DFT code (11 atoms): 110 s on 16 vCPUs (Intel Xeon).", "r²SCAN Fermi sheets at 0 K, with their orbits in a magnetic field, in our DFT code, 2 runs (11 atoms): 47 to 149 s each on 16 vCPUs (Intel Xeon).", "PBEsol Fermi sheets at 295 K, with their orbits in a magnetic field, in our DFT code, in which at least one calculation stopped for want of memory: 33 s on 16 vCPUs (Intel Xeon).", "PBEsol Fermi sheets at 295 K, with their orbits in a magnetic field, in our DFT code (11 atoms): 91 s on 16 vCPUs (Intel Xeon).", "LAK Fermi sheets at 295 K, with their orbits in a magnetic field, in our DFT code, in which at least one calculation stopped for want of memory: 129 s on 16 vCPUs (Intel Xeon).", "LAK Fermi sheets at 295 K, with their orbits in a magnetic field, in our DFT code (11 atoms): 95 s on 16 vCPUs (Intel Xeon).", "HSE06 Fermi sheets at 295 K, with their orbits in a magnetic field, in our DFT code (11 atoms): 404 s on 16 vCPUs (Intel Xeon).", "r²SCAN with spin–orbit coupling Fermi sheets at 295 K, with their orbits in a magnetic field, in our DFT code, in which at least one calculation stopped for want of memory: 133 s on 16 vCPUs (Intel Xeon).", "r²SCAN with spin–orbit coupling Fermi sheets at 295 K, with their orbits in a magnetic field, in our DFT code (11 atoms): 206 s on 16 vCPUs (Intel Xeon).", "r²SCAN Fermi sheets at 295 K, for the sum over their triangles, in our DFT code (11 atoms): 214 s on 16 vCPUs (AMD EPYC).", "PBEsol Fermi sheets at 295 K, for the sum over their triangles, in our DFT code (11 atoms): 39 s on 16 vCPUs (AMD EPYC).", "LAK Fermi sheets at 295 K, for the sum over their triangles, in our DFT code, 2 runs (11 atoms): 147 to 205 s each on 16 vCPUs (AMD EPYC, Intel Xeon).", "r²SCAN with spin–orbit coupling Fermi sheets at 295 K, for the sum over their triangles, in our DFT code, in which at least one calculation stopped for want of memory: 110 s on 16 vCPUs (AMD EPYC).", "r²SCAN with spin–orbit coupling Fermi sheets at 295 K, for the sum over their triangles, in our DFT code (11 atoms): 121 s on 32 vCPUs (AMD EPYC)."]}